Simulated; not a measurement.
{"formula": "Cs2UF6", "space_group": "P-3m1", "property": "magnetic ordering temperature, exchange couplings and magnons", "method": {"name": "r²SCAN+U (U = 1 eV on uranium) fit to collinear orders' energies, with a classical Monte Carlo", "program": "The DFT code and UppASD 6.0.2", "known_error": "Our tests had too few crystals with such spins to give its error."}, "notes": ["These values belong to the calculated collinear order, which may well not be the real one, and another order would have others.", "The couplings are from the energies of collinear orders, with the relaxed crystal held. 12 runs were made, in cells of up to 36 atoms. The k-meshes have 12 to 36 points.", "The Curie–Weiss temperature is much rougher than an ordering temperature, and can have the wrong sign where couplings compete.", "With the same couplings, quantum spins S would have mean-field and Curie–Weiss temperatures (S + 1)/S times as large as these classical ones.", "With a U the couplings and magnons may still be too strong. Classical spins order too low, which can hide that in the temperature.", "The remaining notes are on the crystal's structure and ground state.", "The ground state's moments on uranium are the spins alone, without the orbital moments that spin–orbit coupling brings. The real moments on uranium, and their order, may be quite different, or they may vanish.", "In our tests on UO₂, CeO₂ and CeF₃, the gap in r²SCAN+U was about 1 to 3 eV too narrow (against the measured gaps in Chen and Kaltsoyannis, J. Phys. Chem. C 126, 11426, 2022; Lukens et al., Chemical Science, 2023; and Itoh et al., Journal of Luminescence, 2009).", "With spin–orbit coupling a gap in r²SCAN+U is usually too narrow, so it needn't be nearer the real one than the gap without.", "r²SCAN+U can choose the wrong magnetic order, or give one to a crystal that really has none."], "caution": "Some of these results are doubtful; see the notes after them.", "structure": {"cell": {"a": 6.613, "c": 5}, "sites": [["Cs", "2d", "1/3", "2/3", 0.2998], ["U", "1a", 0, 0, 0], ["F", "6i", 0.1601, 0.8399, 0.762]], "relaxed_in": "r²SCAN+U (U = 1 eV on uranium)", "starting_structure": "a calculated one from the Alexandria database"}, "values": {"curie_temperature_K": null}, "ground_state": {"method": "r²SCAN+U", "program": "dft", "energy_above_hull_meV_per_atom": 43, "magnetic_order": "ferromagnetic", "kind_of_order_is_decided_in_this_method": false}, "notes_on_the_results": {"notes": ["Because of the f moments of U, none of the figures below is given as a value.", "They are fitted to E = −Σ J e·e over pairs of unit vectors, so a positive J favours parallel spins. There are 3 couplings, out to 8.3 Å, which take in those of longer bonds. The fit misses the energies by 0.00 meV per spin, where those energies span 0.10 meV per spin. The spins are U 2.0 μB, by the orders' net moments. Spin–orbit coupling is left out, and the functional describes the f moments of U badly, so what follows may be far from the truth. One of the orders lies 0.10 meV per spin below the calculated order.", "The chief couplings in meV, each with the first atom's number of such neighbours: U–U −0.05 (2 at 5.00 Å), 0.00 (6 at 6.61 Å), 0.00 (12 at 8.29 Å).", "All of one atom's couplings add up to: U −0.09 meV.", "Cooled in UppASD, the model ends in another collinear order, 0.10 meV per spin below this order. In that state the U–U pairs at 5.00 Å that are parallel in this order have a mean cosine of −1.00, and the U–U pairs at 8.29 Å that are parallel in this order have a mean cosine of −1.00.", "In a classical Monte Carlo (UppASD) the cooled state orders at 0.16 K, against 0.41 K in mean field. That state isn't the collinear order that was calculated. The Curie–Weiss temperature is −0.33 K for these classical spins.", "The remaining notes are on the crystal's structure and ground state.", "The crystal lies 43 meV per atom above another structure of this formula, one built by analogy with a form of Rb₂UF₆, in space group Cmcm.", "The magnetic order is undecided, since the lowest states are too close to rank with confidence."]}, "run_times": {"this_property": ["r²SCAN+U single point, 6 runs (18 atoms, spin-polarised): from 15 s (36 k-points) to 20 s (24 k-points) on 4 vCPUs (AMD EPYC), summing to 1.7 min.", "r²SCAN+U single point, 6 runs (36 atoms, spin-polarised): from 16 s to 64 s (both of those: 12 k-points) on 16 vCPUs, summing to 3.8 min.", "UppASD, classical Heisenberg Monte Carlo temperature scan with the model's ground state (1 spin and 10 couplings per cell, supercells of some thousands of spins): 25 s on 16 vCPUs (Intel Xeon).", "Together these used 75 vCPU-minutes."]}}